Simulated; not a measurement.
{"formula": "LaMg4Al2", "space_group": "Cmmm", "property": "orbital make-up of the electronic states", "method": {"name": "r²SCAN, with Löwdin's projections of the states", "program": "our DFT code", "known_error": "In our tests on 61 crystals, our DFT code and VASP agreed within 0.05 eV on a centre and 1 point on a share nine times in ten, but another choice of orbitals often changes a share by 10 to 60% of itself, and typically moves a centre by 0.1 eV, or by 0.3 for an early metal's d and 0.7 for a metal's p."}, "notes": ["Our DFT code projects the states on free atoms' orbitals, made orthogonal by Löwdin's method, and our own script averages over energy, so counts and shares are approximate.", "A shell's centre is the mean energy of the middle 80% of its filled states, over all its element's atoms, and its marks are the means around their 10% and 90% points. Its count includes its share of the bonds, so a formally empty shell has one too.", "Energies are from the Fermi level, and states are counted down to −12 eV, or −17 for La 5d and Al 3p. A shell may have gaps between its marks, so its centre is a mean and needn't be a level. Weight in a distant band can pull a mark far out, and the centre too.", "Densities of states are of both spins, and are converged to about 5%, except beside narrow peaks and in dips. Those at the Fermi level are averaged over about 0.1 eV, so beside a steep edge they take in its tail.", "The rest of the states lies in shells that aren't named, such as most elements' outer s, or in no orbital, as between the atoms. Most metals' empty p shells aren't projected on, so their neighbours' counts and shares take in part of that weight.", "The d shell of La is wide enough to take in part of the neighbours' states, so its weight in the filled states and at the Fermi level can be too high.", "The f shell of La is empty in the free atom, so its count is mixed in from other states, and its weight in the filled states and at the Fermi level depends much on the projection."], "values": {"filled_shells": {"La 5d": {"electrons_per_atom": 2.4, "centre_eV": -1.61, "lower_mark_eV": -4.9, "upper_mark_eV": -0.3}, "La 4f": {"electrons_per_atom": 0.1, "centre_eV": -1.1, "lower_mark_eV": -3.3, "upper_mark_eV": -0.1}, "Al 3p": {"electrons_per_atom": 2.9, "centre_eV": -2.02, "lower_mark_eV": -4.7, "upper_mark_eV": -0.5}}, "states_at_the_fermi_level_per_eV_per_atom": 0.43, "mean_states_per_eV_per_atom_in_ranges_from_the_fermi_level": {"−1.5 to 0 eV": 0.56, "−0.3 to 0 eV": 0.42, "0 to 0.3 eV": 0.42, "0 to 1.5 eV": 0.48}, "shares_at_the_fermi_level_percent": {"Al 3p": 31, "La 5d": 30, "La 4f": 3, "the rest": 35}, "states_at_the_fermi_level_per_eV_per_atom_of_its_element": {"La 5d": 0.91, "La 4f": 0.097, "Al 3p": 0.47}}, "structure": {"cell": {"a": 4.498, "b": 16.435, "c": 4.499}, "sites": [["La", "2a", 0, 0, 0], ["Mg", "4i", 0, 0.3185, 0], ["Mg", "4j", 0, 0.1809, 0.5], ["Al", "4j", 0, 0.4229, 0.5]], "relaxed_in": "r²SCAN", "starting_structure": "a calculated one from the Alexandria database"}, "ground_state": {"method": "r²SCAN", "program": "our DFT code", "energy_above_hull_meV_per_atom": 24, "magnetic_order": "none"}, "notes_on_the_results": {"notes": ["Within 1.5 eV of the Fermi level the density of states, per eV and atom and averaged over about 0.1 eV, is highest (0.88) at +1.45 eV. Within 1.5 eV of the Fermi level it is lowest (0.22) at +0.60 eV."]}, "run_times": {"this_property": ["Our DFT code, r²SCAN single point with density of states (7 atoms, 8×8×8 k-mesh, 15×15×15 k-mesh for the density of states): 22 s on 16 vCPUs (AMD EPYC)."]}}